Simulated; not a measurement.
{"series": "A free film of zinc blende (F-43m) GaN with (110) faces, at its crystal's own lattice, bare", "what_changes": "the thickness", "about": "These values are gathered from the members' own records, and the series may have further members that aren't given here. A pair of members is compared in the methods that have both. The methods disagree on it if two put it in opposite orders, each by more than any stated margin, and it's otherwise too close to tell if one is within that margin. Signs are counted likewise. A percentage is null where the mean size is within the margin. Agreement between methods doesn't show that they're right.", "quantities": [{"quantity": "the mean surface energy of its two faces, in J/m²", "methods_and_checks": ["Single points, in VASP unless another code is named, on r²SCAN+rVV10 structures that the learned potential PET-MAD searched, at 0 K with static nuclei. One-shot HSE06 is HSE06's energy and levels on r²SCAN+rVV10's orbitals, without self-consistency. r²SCAN+rVV10's bare surface energies, as means over Wulff shapes, against 17 measured on oxides, nearly all by calorimetry on powders: 28% off on average (our mark is 25%), and 7 are too large in size; the changes between them are 79% off (mark 50%), and 37 of 49 go the right way. This missed our marks. The measurements disagree too: monoclinic ZrO2 has 3.45 J/m² by its heat of solution (Radha et al., 2009), and 1.93 by that of adsorbing water (Drazin and Castro, 2015). r²SCAN+rVV10's shifts of the outer atoms, against 18 from diffraction on TiO2, Al2O3, MgO and ZnO: 64% off on average (our mark is 40%), and 12 are too large in size; 16 of 18 have the right sign. This missed our marks. A search with twice the effort, from another seed, found a lower form, by over 0.02 J/m², in 0 of 40 bare films that keep their phase. The largest gain was 0.00 J/m², or 0% of their mean surface energy. The records give the forms so found, but a film with no such start may have missed as much."], "members": [{"member": "3 layers", "r²SCAN+rVV10": 2.313, "r²SCAN": 2.102, "PBEsol": 2.012, "LDA": 2.209, "one-shot HSE06": 2.017, "HSE06": 2.011}, {"member": "5 layers", "r²SCAN+rVV10": 2.259, "r²SCAN": 2.035, "PBEsol": 1.944, "LDA": 2.131, "one-shot HSE06": 1.943, "HSE06": 1.937}, {"member": "7 layers", "r²SCAN+rVV10": 2.257, "r²SCAN": 2.03, "PBEsol": 1.938, "LDA": 2.123, "one-shot HSE06": 1.938, "HSE06": 1.932}, {"member": "8 layers", "r²SCAN+rVV10": 2.257, "r²SCAN": 2.029, "PBEsol": 1.937, "LDA": 2.122, "one-shot HSE06": 1.937, "HSE06": 1.931}, {"member": "10 layers", "r²SCAN+rVV10": 2.259, "r²SCAN": 2.029, "PBEsol": 1.938, "LDA": 2.122, "one-shot HSE06": 1.937, "PBEsol in Quantum ESPRESSO": 1.944}, {"member": "11 layers", "r²SCAN+rVV10": 2.259, "r²SCAN": 2.029, "PBEsol": 1.937, "LDA": 2.12, "one-shot HSE06": 1.938}, {"member": "16 layers", "r²SCAN+rVV10": 2.259, "r²SCAN": 2.029, "PBEsol": 1.937, "LDA": 2.119, "one-shot HSE06": 1.936}], "agreement": {"margin": 0.02, "all methods": {"on_each_member's_sign": {"agree": 7, "disagree": 0}, "on_each_pair's_order": {"agree": 6, "disagree": 0, "too_close_to_tell": 15}}, "r²SCAN against r²SCAN+rVV10": {"on_each_member's_sign": {"agree": 7, "disagree": 0}, "on_each_pair's_order": {"agree": 6, "disagree": 0, "too_close_to_tell": 15}, "mean_difference": -0.226, "mean_absolute_difference_as_percent_of_the_mean_size": 10.0, "mean_absolute_difference_in_changes_between_members_as_percent_of_their_mean_size": null}, "PBEsol against r²SCAN+rVV10": {"on_each_member's_sign": {"agree": 7, "disagree": 0}, "on_each_pair's_order": {"agree": 6, "disagree": 0, "too_close_to_tell": 15}, "mean_difference": -0.317, "mean_absolute_difference_as_percent_of_the_mean_size": 14.0, "mean_absolute_difference_in_changes_between_members_as_percent_of_their_mean_size": null}, "LDA against r²SCAN+rVV10": {"on_each_member's_sign": {"agree": 7, "disagree": 0}, "on_each_pair's_order": {"agree": 6, "disagree": 0, "too_close_to_tell": 15}, "mean_difference": -0.131, "mean_absolute_difference_as_percent_of_the_mean_size": 5.8, "mean_absolute_difference_in_changes_between_members_as_percent_of_their_mean_size": null}, "one-shot HSE06 against r²SCAN+rVV10": {"on_each_member's_sign": {"agree": 7, "disagree": 0}, "on_each_pair's_order": {"agree": 6, "disagree": 0, "too_close_to_tell": 15}, "mean_difference": -0.317, "mean_absolute_difference_as_percent_of_the_mean_size": 14.0, "mean_absolute_difference_in_changes_between_members_as_percent_of_their_mean_size": null}, "HSE06 against r²SCAN+rVV10": {"on_each_member's_sign": {"agree": 4, "disagree": 0}, "on_each_pair's_order": {"agree": 3, "disagree": 0, "too_close_to_tell": 3}, "mean_difference": -0.319, "mean_absolute_difference_as_percent_of_the_mean_size": 14.0, "mean_absolute_difference_in_changes_between_members_as_percent_of_their_mean_size": 44.1}}}, {"quantity": "the film's energy over the compound's usual crystal, in meV per cation", "methods_and_checks": ["Single points, in VASP unless another code is named, on r²SCAN+rVV10 structures that the learned potential PET-MAD searched, at 0 K with static nuclei. One-shot HSE06 is HSE06's energy and levels on r²SCAN+rVV10's orbitals, without self-consistency. r²SCAN+rVV10's bare surface energies, as means over Wulff shapes, against 17 measured on oxides, nearly all by calorimetry on powders: 28% off on average (our mark is 25%), and 7 are too large in size; the changes between them are 79% off (mark 50%), and 37 of 49 go the right way. This missed our marks. The measurements disagree too: monoclinic ZrO2 has 3.45 J/m² by its heat of solution (Radha et al., 2009), and 1.93 by that of adsorbing water (Drazin and Castro, 2015). r²SCAN+rVV10's shifts of the outer atoms, against 18 from diffraction on TiO2, Al2O3, MgO and ZnO: 64% off on average (our mark is 40%), and 12 are too large in size; 16 of 18 have the right sign. This missed our marks. A search with twice the effort, from another seed, found a lower form, by over 0.02 J/m², in 0 of 40 bare films that keep their phase. The largest gain was 0.00 J/m², or 0% of their mean surface energy. The records give the forms so found, but a film with no such start may have missed as much."], "members": [{"member": "3 layers", "r²SCAN+rVV10": 1392.1, "r²SCAN": 1266.5, "PBEsol": 1211.0, "LDA": 1327.9, "one-shot HSE06": 1220.3, "HSE06": 1216.6}, {"member": "5 layers", "r²SCAN+rVV10": 821.3, "r²SCAN": 741.5, "PBEsol": 707.1, "LDA": 773.6, "one-shot HSE06": 712.8, "HSE06": 710.9}, {"member": "7 layers", "r²SCAN+rVV10": 590.2, "r²SCAN": 532.3, "PBEsol": 507.0, "LDA": 553.8, "one-shot HSE06": 512.9, "HSE06": 511.6}, {"member": "8 layers", "r²SCAN+rVV10": 518.1, "r²SCAN": 467.3, "PBEsol": 444.8, "LDA": 485.6, "one-shot HSE06": 450.8, "HSE06": 449.7}, {"member": "10 layers", "r²SCAN+rVV10": 417.4, "r²SCAN": 376.6, "PBEsol": 358.3, "LDA": 390.9, "one-shot HSE06": 364.3}, {"member": "11 layers", "r²SCAN+rVV10": 380.7, "r²SCAN": 343.6, "PBEsol": 326.8, "LDA": 356.1, "one-shot HSE06": 332.9}, {"member": "16 layers", "r²SCAN+rVV10": 266.0, "r²SCAN": 240.6, "PBEsol": 228.3, "LDA": 248.2, "one-shot HSE06": 234.3}], "agreement": {"margin": 3.0, "all methods": {"on_each_member's_sign": {"agree": 7, "disagree": 0}, "on_each_pair's_order": {"agree": 21, "disagree": 0}}, "r²SCAN against r²SCAN+rVV10": {"on_each_member's_sign": {"agree": 7, "disagree": 0}, "on_each_pair's_order": {"agree": 21, "disagree": 0}, "mean_difference": -59.6, "mean_absolute_difference_as_percent_of_the_mean_size": 9.5, "mean_absolute_difference_in_changes_between_members_as_percent_of_their_mean_size": 9.1}, "PBEsol against r²SCAN+rVV10": {"on_each_member's_sign": {"agree": 7, "disagree": 0}, "on_each_pair's_order": {"agree": 21, "disagree": 0}, "mean_difference": -86.1, "mean_absolute_difference_as_percent_of_the_mean_size": 13.7, "mean_absolute_difference_in_changes_between_members_as_percent_of_their_mean_size": 13.0}, "LDA against r²SCAN+rVV10": {"on_each_member's_sign": {"agree": 7, "disagree": 0}, "on_each_pair's_order": {"agree": 21, "disagree": 0}, "mean_difference": -35.7, "mean_absolute_difference_as_percent_of_the_mean_size": 5.7, "mean_absolute_difference_in_changes_between_members_as_percent_of_their_mean_size": 4.4}, "one-shot HSE06 against r²SCAN+rVV10": {"on_each_member's_sign": {"agree": 7, "disagree": 0}, "on_each_pair's_order": {"agree": 21, "disagree": 0}, "mean_difference": -79.6, "mean_absolute_difference_as_percent_of_the_mean_size": 12.7, "mean_absolute_difference_in_changes_between_members_as_percent_of_their_mean_size": 12.8}, "HSE06 against r²SCAN+rVV10": {"on_each_member's_sign": {"agree": 4, "disagree": 0}, "on_each_pair's_order": {"agree": 6, "disagree": 0}, "mean_difference": -108.0, "mean_absolute_difference_as_percent_of_the_mean_size": 13.0, "mean_absolute_difference_in_changes_between_members_as_percent_of_their_mean_size": 12.4}}}, {"quantity": "the film's gap, in eV", "methods_and_checks": ["Single points, in VASP unless another code is named, on r²SCAN+rVV10 structures that the learned potential PET-MAD searched, at 0 K with static nuclei. One-shot HSE06 is HSE06's energy and levels on r²SCAN+rVV10's orbitals, without self-consistency. The crystals' ionisation energies in HSE06, one-shot or self-consistent, against 9 from photoemission on oxides and GaN: 7% off on average (our mark is 10%), and 3 are too large in size; the changes between them are 71% off (mark 50%), and 24 of 27 go the right way. This missed our marks. A search with twice the effort, from another seed, found a lower form, by over 0.02 J/m², in 0 of 40 bare films that keep their phase. The largest gain was 0.00 J/m², or 0% of their mean surface energy. The records give the forms so found, but a film with no such start may have missed as much. One-shot gaps are wider than self-consistent ones by 10% in TiO2, 32% in CeO2, and within 5% of them in our other compounds that had both."], "members": [{"member": "3 layers", "r²SCAN+rVV10": 1.55, "one-shot HSE06": 2.38, "HSE06": 2.38}, {"member": "5 layers", "r²SCAN+rVV10": 1.84, "one-shot HSE06": 2.72, "HSE06": 2.72}, {"member": "7 layers", "r²SCAN+rVV10": 1.92, "one-shot HSE06": 2.79, "HSE06": 2.8}, {"member": "8 layers", "r²SCAN+rVV10": 1.93, "one-shot HSE06": 2.8, "HSE06": 2.81}, {"member": "10 layers", "r²SCAN+rVV10": 1.91, "one-shot HSE06": 2.78}, {"member": "11 layers", "r²SCAN+rVV10": 1.9, "one-shot HSE06": 2.78}, {"member": "16 layers", "r²SCAN+rVV10": 1.92, "one-shot HSE06": 2.79}], "agreement": {"margin": 0.05, "all methods": {"on_each_member's_sign": {"agree": 7, "disagree": 0}, "on_each_pair's_order": {"agree": 11, "disagree": 0, "too_close_to_tell": 10}}, "one-shot HSE06 against r²SCAN+rVV10": {"on_each_member's_sign": {"agree": 7, "disagree": 0}, "on_each_pair's_order": {"agree": 11, "disagree": 0, "too_close_to_tell": 10}, "mean_difference": 0.867, "mean_absolute_difference_as_percent_of_the_mean_size": 46.8, "mean_absolute_difference_in_changes_between_members_as_percent_of_their_mean_size": 12.9}, "HSE06 against r²SCAN+rVV10": {"on_each_member's_sign": {"agree": 4, "disagree": 0}, "on_each_pair's_order": {"agree": 5, "disagree": 0, "too_close_to_tell": 1}, "mean_difference": 0.867, "mean_absolute_difference_as_percent_of_the_mean_size": 47.9, "mean_absolute_difference_in_changes_between_members_as_percent_of_their_mean_size": 12.3}}}, {"quantity": "the crystal's ionisation energy through the film's faces, as their mean, in eV", "methods_and_checks": ["Single points, in VASP unless another code is named, on r²SCAN+rVV10 structures that the learned potential PET-MAD searched, at 0 K with static nuclei. One-shot HSE06 is HSE06's energy and levels on r²SCAN+rVV10's orbitals, without self-consistency. The crystals' ionisation energies in HSE06, one-shot or self-consistent, against 9 from photoemission on oxides and GaN: 7% off on average (our mark is 10%), and 3 are too large in size; the changes between them are 71% off (mark 50%), and 24 of 27 go the right way. This missed our marks. A search with twice the effort, from another seed, found a lower form, by over 0.02 J/m², in 0 of 40 bare films that keep their phase. The largest gain was 0.00 J/m², or 0% of their mean surface energy. The records give the forms so found, but a film with no such start may have missed as much. One-shot gaps are wider than self-consistent ones by 10% in TiO2, 32% in CeO2, and within 5% of them in our other compounds that had both."], "members": [{"member": "3 layers", "r²SCAN+rVV10": 5.99, "one-shot HSE06": 6.54, "HSE06": 6.38}, {"member": "5 layers", "r²SCAN+rVV10": 6.25, "one-shot HSE06": 6.8, "HSE06": 6.66}, {"member": "7 layers", "r²SCAN+rVV10": 6.17, "one-shot HSE06": 6.72, "HSE06": 6.58}, {"member": "8 layers", "r²SCAN+rVV10": 6.16, "one-shot HSE06": 6.71, "HSE06": 6.57}, {"member": "10 layers", "r²SCAN+rVV10": 6.13, "one-shot HSE06": 6.68}, {"member": "11 layers", "r²SCAN+rVV10": 6.15, "one-shot HSE06": 6.69}, {"member": "16 layers", "r²SCAN+rVV10": 6.14, "one-shot HSE06": 6.69}], "agreement": {"margin": 0.05, "all methods": {"on_each_member's_sign": {"agree": 7, "disagree": 0}, "on_each_pair's_order": {"agree": 11, "disagree": 0, "too_close_to_tell": 10}}, "one-shot HSE06 against r²SCAN+rVV10": {"on_each_member's_sign": {"agree": 7, "disagree": 0}, "on_each_pair's_order": {"agree": 11, "disagree": 0, "too_close_to_tell": 10}, "mean_difference": 0.549, "mean_absolute_difference_as_percent_of_the_mean_size": 8.9, "mean_absolute_difference_in_changes_between_members_as_percent_of_their_mean_size": 3.4}, "HSE06 against r²SCAN+rVV10": {"on_each_member's_sign": {"agree": 4, "disagree": 0}, "on_each_pair's_order": {"agree": 5, "disagree": 0, "too_close_to_tell": 1}, "mean_difference": 0.405, "mean_absolute_difference_as_percent_of_the_mean_size": 6.6, "mean_absolute_difference_in_changes_between_members_as_percent_of_their_mean_size": 7.6}}}, {"quantity": "the mean surface stress, in N/m", "methods_and_checks": ["Single points, in VASP unless another code is named, on r²SCAN+rVV10 structures that the learned potential PET-MAD searched, at 0 K with static nuclei. One-shot HSE06 is HSE06's energy and levels on r²SCAN+rVV10's orbitals, without self-consistency. It hasn't been checked against measurements. A search with twice the effort, from another seed, found a lower form, by over 0.02 J/m², in 0 of 40 bare films that keep their phase. The largest gain was 0.00 J/m², or 0% of their mean surface energy. The records give the forms so found, but a film with no such start may have missed as much."], "members": [{"member": "3 layers", "r²SCAN+rVV10": 0.06}, {"member": "5 layers", "r²SCAN+rVV10": -0.46}, {"member": "7 layers", "r²SCAN+rVV10": -0.52}, {"member": "8 layers", "r²SCAN+rVV10": -0.55}, {"member": "10 layers", "r²SCAN+rVV10": -0.53}, {"member": "11 layers", "r²SCAN+rVV10": -0.6}, {"member": "16 layers", "r²SCAN+rVV10": -0.61}]}]}